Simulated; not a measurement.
{"formula": "Sr2Bi3", "space_group": "Pnna", "property": "Seebeck coefficient against doping and temperature", "of": {"carriers": "electrons"}, "method": {"name": "Boltzmann equation at a constant relaxation time, on HSE06's bands with spin–orbit coupling, as our own script fitted them to its levels and r²SCAN's", "program": "The DFT code and BoltzTraP2 26.3.1", "known_error": "In our tests on five undoped semimetals at 300 K, it had the wrong sign in two, and missed the measured coefficients by 8 to 79 μV/K, while it gave another, Fe₂VAl, a false gap of about 1 eV. In later tests with the DFT code on ScAs and WSi₂, whose bands overlap by over 1 eV, it had the right signs, and missed their small coefficients by up to 7 μV/K. Our only test on a doped crystal whose bands overlap by over 0.1 eV in r²SCAN was Cu₃SbSe₄, which is really a semiconductor, and there it missed measured coefficients by up to 370 μV/K. Our checks add no k-points between the lines that a note describes, so a value can occasionally be off by several times what they show, above all where many bands cross near an edge, as in a supercell."}, "notes": ["Each mass is that of one parabolic band with as many electrons and the same conductivity or Seebeck coefficient. Those are of the electrons alone, and count the undoped crystal's own among them.", "The values without an axis are for grains of all orientations side by side.", "While one sign of carrier conducts, the coefficient depends on how the relaxation time changes with energy, and not on its length. The second set of values has scattering in proportion to the density of states, which in doped crystals missed measurements by more, nearly always falling short, and sometimes had the wrong sign. Among undoped semimetals it had the measured sign in CoSi, NbP, NbAs, TaAs and ScAs, but on r²SCAN's bands not in Fe₂VAl.", "Doping only moves the Fermi level in the static crystal's bands, which is crude at 10²¹ per cm³. Phonon drag and polarons are left out, and whether the crystal can be so doped or so heated isn't calculated."], "caution": "Some of these results are doubtful; see the notes after them.", "structure": {"cell": {"a": 15.586, "b": 6.802, "c": 6.612}, "sites": [["Sr", "4c", 0.25, 0, 0.06], ["Sr", "4d", 0.0005, 0.25, 0.25], ["Bi", "4d", 0.4278, 0.25, 0.25], ["Bi", "8e", 0.1547, 0.0623, 0.5787]], "relaxed_in": "r²SCAN+rVV10", "starting_structure": "a measured one from the Crystallography Open Database"}, "values": {"net_doping_per_cm3": [1e+18, 1e+19, 1e+20, 1e+21], "seebeck_coefficient_microvolt_per_K": {"300 K": [-7, -7, -7, -5], "600 K": [-11, -11, -11, -8], "900 K": [-15, -15, -14, -9]}, "seebeck_coefficient_with_scattering_by_density_of_states_microvolt_per_K": {"300 K": [-7, -7, -7, -7], "600 K": [-7, -7, -8, -10], "900 K": [-12, -12, -12, -9]}, "seebeck_coefficient_by_axis_microvolt_per_K": {"a": {"300 K": [-28, -28, -26, -10], "600 K": [-43, -42, -41, -22], "900 K": [-49, -48, -47, -28]}, "b": {"300 K": [-6, -6, -6, -4], "600 K": [-9, -9, -9, -8], "900 K": [-12, -12, -12, -8]}, "c": {"300 K": [-5, -5, -5, -4], "600 K": [-9, -9, -9, -6], "900 K": [-12, -12, -12, -6]}}, "conductivity_over_relaxation_time_1e18_per_ohm_m_s": {"300 K": [130, 130, 140, 150], "600 K": [130, 130, 140, 150], "900 K": [130, 130, 140, 150]}, "conductivity_over_relaxation_time_by_axis_1e18_per_ohm_m_s": {"a": {"300 K": [27, 27, 29, 38], "600 K": [27, 27, 28, 37], "900 K": [27, 27, 28, 36]}, "b": {"300 K": [190, 190, 190, 210], "600 K": [190, 190, 190, 210], "900 K": [190, 190, 190, 210]}, "c": {"300 K": [180, 180, 190, 200], "600 K": [180, 180, 190, 200], "900 K": [180, 180, 180, 200]}}, "undoped_seebeck_coefficient_microvolt_per_K": {"300 K": -7, "600 K": -11, "900 K": -15}, "undoped_seebeck_coefficient_with_scattering_by_density_of_states_microvolt_per_K": {"300 K": -7, "600 K": -7, "900 K": -12}, "undoped_seebeck_coefficient_by_axis_microvolt_per_K": {"a": {"300 K": -28, "600 K": -43, "900 K": -49}, "b": {"300 K": -6, "600 K": -9, "900 K": -12}, "c": {"300 K": -5, "600 K": -9, "900 K": -12}}, "undoped_conductivity_over_relaxation_time_1e18_per_ohm_m_s": {"300 K": 130, "600 K": 130, "900 K": 130}, "undoped_conductivity_over_relaxation_time_by_axis_1e18_per_ohm_m_s": {"a": {"300 K": 27, "600 K": 27, "900 K": 27}, "b": {"300 K": 190, "600 K": 190, "900 K": 190}, "c": {"300 K": 180, "600 K": 180, "900 K": 180}}, "undoped_carriers_of_each_sign_per_cm3": {"300 K": 9.5e+20, "600 K": 9.7e+20, "900 K": 1e+21}, "fermi_level_above_the_conduction_band_bottom_eV": {"300 K": [0.76, 0.76, 0.77, 0.9], "600 K": [0.76, 0.76, 0.77, 0.9], "900 K": [0.76, 0.76, 0.77, 0.9]}, "conductivity_mass_in_electron_masses": {"300 K": [0.42, 0.42, 0.43, 0.48], "600 K": [0.43, 0.43, 0.44, 0.48], "900 K": [0.44, 0.44, 0.45, 0.5]}, "seebeck_mass_in_electron_masses": {"300 K": [0.82, 0.82, 0.82, 0.75], "600 K": [0.75, 0.75, 0.76, 0.72], "900 K": [0.69, 0.69, 0.69, 0.64]}, "highest_power_factor_over_relaxation_time_1e10_W_per_m_K2_s": {"300 K": null, "600 K": 1.8, "900 K": 2.9}, "doping_at_that_power_factor_per_cm3": {"300 K": null, "600 K": 1e+20, "900 K": 1e+17}, "seebeck_coefficient_at_that_power_factor_microvolt_per_K": {"300 K": null, "600 K": -11, "900 K": -15}, "overlap_of_these_bands_eV": 1.29}, "ground_state": {"method": "r²SCAN+rVV10", "program": "dft", "energy_above_hull_meV_per_atom": 0, "magnetic_order": "none"}, "notes_on_the_results": {"notes": ["The bands are r²SCAN's, corrected by a fit to HSE06's own levels at 47 k-points. Near the edges the fit misses a point that is left out of it by about 8 meV, on average.", "The bands have an overlap of 1.29 eV, against an overlap of 1.10 eV in r²SCAN with spin–orbit coupling. A narrow gap or an overlap can change much with the method, and these results with it.", "The sums count the calculated bands' states within 1.2 eV of the band edges, with BoltzTraP2's limit on the Fermi function's argument (fd._FD_XMAX) set to 60. For the second set, our script finds the mean squared velocity at each energy in bins of 0.005 meV, on up to eight randomly shifted k-meshes.", "BoltzTraP2 interpolated the bands from 1,528 k-points that symmetry leaves distinct, and misses further points in and around the overlap by about 4 meV. The crystal's lattice planes lie up to 15.6 Å apart, so each k-point near a band edge was put on a line of 16 across the zone, at right angles to those planes. As a check, the sums were repeated with lines of half as many, and with a Fourier series that is smoother from one line to the next, and on a coarser mesh of the interpolated bands, each time with other random shifts. That changes the given tables of Seebeck coefficients and conductivities by 3% or less, with a coefficient's size taken as at least 86 μV/K and at most 500. Any that it changes by over 5%, or doesn't give, is null, as is an axis's coefficient wherever its conductivity is. So is any mass or power factor that rests on one, or itself changes by over 10%, or whose best doping isn't settled.", "If the real crystal has a gap, even HSE06 may leave it too narrow or closed, since the structure was relaxed without one, which can move the bonds that set it.", "The undoped crystal's own electrons and holes change the coefficient by 10 μV/K or more up to 10²¹ per cm³ at 300 K, up to 10²¹ at 600 K and up to 10²¹ at 900 K, and the second set's often at heavier doping and lower temperature too. Those values hang on the overlap, and on giving electrons and holes the same relaxation time.", "The undoped values hang on the overlap, and the coefficient above all on the assumption that electrons and holes have the same relaxation time.", "The highest power factor is sought among the dopings of 10¹⁷ to 10²¹ per cm³ that give the coefficient the carriers' own sign, and leave the Fermi level within 0.5 eV of the overlap. At 900 K it is still rising at one of those limits. At 600 and 900 K its coefficient is under 100 μV/K in size, so the carriers' own conduction of heat would leave a poor thermoelectric.", "The remaining notes are on the crystal's structure and ground state.", "An estimate puts this formula's other structure higher. It rests on a stored DFT result in the DFT code's r²SCAN, shifted by a fit to the scale of the DFT code's r²SCAN+rVV10. Only the shift depends on a structure that a learned potential relaxed."]}, "run_times": {"this_property": ["r²SCAN single point (20 atoms, 18 k-points): 40 s on 4 vCPUs (Intel Xeon).", "r²SCAN single point (20 atoms, 144 k-points): 18 s on 16 vCPUs (AMD EPYC).", "r²SCAN single point with band energies (20 atoms, 72 k-points, bands at 94 k-points): 42 s on 16 vCPUs (AMD EPYC).", "r²SCAN+SOC single point with band energies, 16 runs (20 atoms, 80 k-points): from 49 s (bands at 7 k-points) to 2.4 min (bands at 56 k-points) on 16 vCPUs (AMD EPYC), summing to 28 min.", "Gaussian-process model of a hybrid's correction to the bands, 4 runs: 1 to 2 s each on 4 vCPUs (AMD EPYC), summing to 7 s.", "HSE06+SOC single point with band energies, 7 runs (20 atoms, 8 k-points, bands at 6 k-points, light settings): 2.2 to 2.5 min each on 32 vCPUs (AMD EPYC), summing to 17 min.", "r²SCAN+SOC single point with band energies, 16 runs (20 atoms, 80 k-points): from 2.4 min to 14 min (both of those: bands at 58 k-points) on 16 vCPUs (Intel Xeon), summing to 84 min.", "BoltzTraP2, band interpolation and Boltzmann transport, 4 runs (20 atoms, 20 bands): from 42 s (1,110 irreducible k-points) to 81 s (1,528 irreducible k-points) on 4 vCPUs (Intel Xeon), summing to 3.5 min.", "Together these used 39 vCPU-hours."]}}